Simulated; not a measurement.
{"formula": "ScCu6Si2", "space_group": "P4/mmm", "property": "relaxed structure and formation energy", "method": {"name": "r²SCAN", "program": "dft", "known_error": "On alloys and other crystals with few anions or none in our tests, it missed measured formation enthalpies by 0.05 eV per atom and volumes by 1.5% on average. Its competing phases and elements may have used any of our builds. Put on one zero, their energies agreed within 0.13 meV per atom in nine of ten, but about one magnetic run in fifty ended in another state."}, "notes": ["A learned potential took the relaxation's first steps, and DFT finished it. No distortion of lower symmetry was looked for, except any that an order of spins or orbitals brings, so the crystal may be unstable against one.", "The hull is built from a list of measured and predicted phases of these elements, in the same method. Most of those were relaxed by a learned potential and then loosely by DFT, which in a few left the potential's cell as it was.", "In our tests the cohesive energies of 22 transition metals missed by 0.4 eV per atom on average, and a compound carries its elements' errors in proportion.", "The states at the Fermi level are averaged over about 0.1 eV.", "A label such as Cu1 counts that element's sites, in the structure's order.", "The formation energy is relative to hcp Sc (ferromagnetic in r²SCAN, unlike the real metal; the moments lower that metal by about 40 meV per Sc atom), fcc Cu and diamond Si.", "Our list of phases has no other structure of this formula, so none was compared."], "structure": {"cell": {"a": 3.836, "c": 8.066}, "sites": [["Sc", "1a", 0, 0, 0], ["Cu", "1b", 0, 0, 0.5], ["Cu", "1d", 0.5, 0.5, 0.5], ["Cu", "4i", 0, 0.5, 0.301], ["Si", "2h", 0.5, 0.5, 0.1417]], "relaxed_in": "r²SCAN", "before_relaxation": {"source": "a calculated one from the Alexandria database", "space_group": "P4/mmm", "cell": {"a": 3.813, "c": 8.379}, "sites": [["Sc", "1a", 0, 0, 0], ["Cu", "1b", 0, 0, 0.5], ["Cu", "1d", 0.5, 0.5, 0.5], ["Cu", "4i", 0, 0.5, 0.2971], ["Si", "2h", 0.5, 0.5, 0.136]]}}, "values": {"formation_energy_eV_per_atom": -0.256, "energy_above_hull_meV_per_atom": 39, "cohesive_energy_eV_per_atom": 4.34, "band_gap_eV": 0.0, "states_at_fermi_level_per_eV_per_atom": 0.33, "unenhanced_sommerfeld_coefficient_mJ_per_K2_per_mol_of_atoms": 0.79, "density_g_per_cm3": 6.75, "volume_Å3_per_atom": 13.19, "magnetic_order": "none", "dimensions_of_bonding": 3, "is_polar": false, "nearest_neighbours_Å": {"Si–Si": 2.29, "Cu–Si": 2.31, "Cu–Cu": 2.5, "Sc–Si": 2.94}, "neighbours": {"Sc": "8 Si at 2.94 Å and 8 Cu at 3.09 Å", "Cu1": "12 Cu (8 at 2.50 and 4 at 2.71 Å) [cuboctahedron]", "Cu2": "12 Cu (8 at 2.50 and 4 at 2.71 Å)", "Cu3": "2 Si at 2.31 Å, 8 Cu (4 at 2.50 and 4 at 2.71 Å) and 2 Sc at 3.09 Å", "Si": "1 Si at 2.29 Å, 4 Cu at 2.31 Å and 4 Sc at 2.94 Å [1 more Cu at 2.89 Å]"}, "shortest_distances_of_other_pairs_Å": {"Sc–Sc": 3.84}, "lowest_mixture_of_other_formulas": [{"formula": "Sc3Cu4Si4", "space_group": "Immm", "share_of_atoms": 0.407, "formation_energy_eV_per_atom": -0.652, "structure_is_from": "the Materials Project"}, {"formula": "Cu4Si", "space_group": "P2_13", "share_of_atoms": 0.37, "formation_energy_eV_per_atom": -0.081, "structure_is_from": "our own calculations"}, {"formula": "Cu", "share_of_atoms": 0.222}], "energy_above_that_mixture_meV_per_atom": 39}, "notes_on_the_results": {"notes": ["The relaxed crystal is itself among the listed phases, one from Alexandria.", "No lower state came from starting with parallel or opposed spins."]}, "run_times": {"relaxation_and_ground_state": ["The learned potential PET-MAD, first guess at the structure, which DFT may not use (9 atoms): 11 s on 4 vCPUs (Intel Xeon).", "r²SCAN single point, 10 runs: from 5 s (9 atoms, 294 k-points, light settings) to 32 s (18 atoms, 150 k-points, spin-polarised, light settings) on 4 vCPUs, summing to 2.2 min.", "r²SCAN single point (18 atoms, 196 k-points, spin-polarised, light settings): 3 s on one H100 GPU.", "r²SCAN single point (18 atoms, 150 k-points, spin-polarised, light settings): 11 s on 16 vCPUs (Intel Xeon).", "r²SCAN relaxation, 2 runs (9 atoms): 17 s (726 k-points, 4 steps) and 22 s (294 k-points, 9 steps) on 4 vCPUs.", "r²SCAN single point with band energies (9 atoms, 384 k-points, bands at 186 k-points): 15 s on 4 vCPUs (Intel Xeon 6975P-C).", "Together these used 16 vCPU-minutes and 3 s of an H100."]}}